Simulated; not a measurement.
{"formula": "Pb(PF6)Br", "space_group": "P1", "property": "refractive index and optical absorption", "method": {"name": "r²SCAN with spin–orbit coupling, by independent particles, with the shift that would give HSE06's gap without the coupling, and without excitons, local fields or phonons", "program": "dft", "known_error": "In our tests it missed 15 measured gaps of compounds of Tl, Pb or Bi by 0.4 eV on average, mostly too low, and eight refractive indices were 4% too high."}, "notes": ["Each transition is smeared by 0.1 eV, which limits how well an onset is placed.", "In our tests on five halides of Tl or Pb, HSE06's gap with the coupling was 0.4 to 1.0 eV narrower than the measured one.", "The remaining notes are on the crystal's structure and ground state.", "Without spin–orbit coupling, the gap in r²SCAN of a halide of Tl or Pb is typically about 10% too narrow.", "With spin–orbit coupling a gap in r²SCAN is usually too narrow, so it needn't be nearer the real one than the gap without."], "values": {"refractive_index_at_long_wavelengths": 1.77, "electronic_permittivity": 3.12, "refractive_index_at_589_nm": 1.83, "refractive_index_at_589_nm_by_polarisation": {"nearly perpendicular to the ab plane": 1.62, "at 8° from a": 1.88, "perpendicular to the ac plane": 1.98}, "birefringence_at_long_wavelengths": 0.287, "birefringence_at_589_nm": 0.364, "abbe_number": 15, "onset_of_direct_absorption_at_1_per_μm_eV": 3.88, "onset_above_band_gap_eV": 0.24, "onset_of_direct_absorption_at_10_per_μm_eV": 3.88, "direct_absorption_at_589_nm_per_μm": 0, "efficiency_of_an_ideal_solar_cell_0.5_μm_thick_by_direct_absorption_percent": 0.1}, "structure": {"cell": {"a": 4.662, "b": 4.962, "c": 6.945, "alpha": 90.84, "beta": 97.91, "gamma": 106.91}, "sites": [["Pb", "1a", 0, 0, 0], ["P", "1a", 0.7069, 0.079, 0.4255], ["Br", "1a", 0.3103, 0.6083, 0.8933], ["F", "1a", 0.3928, 0.8702, 0.4592], ["F", "1a", 0.5394, 0.1617, 0.2145], ["F", "1a", 0.6509, 0.3319, 0.5392], ["F", "1a", 0.7719, 0.8197, 0.3042], ["F", "1a", 0.8819, 0.9908, 0.6232], ["F", "1a", 1.0222, 0.2798, 0.3727]], "relaxed_in": "r²SCAN", "starting_structure": "a calculated one from the Alexandria database"}, "ground_state": {"method": "r²SCAN", "program": "dft", "energy_above_hull_meV_per_atom": 32, "magnetic_order": "none"}, "notes_on_the_results": {"notes": ["Every transition is moved up by 0.52 eV, which without the coupling would make the least direct gap 4.78 eV, as in HSE06. The coupling narrows r²SCAN's least direct gap by 0.89 eV, to 3.36 eV, which the shift makes 3.88 eV. It narrows r²SCAN's band gap by 0.98 eV, and the same change turns the 4.62 eV in HSE06 into 3.64 eV.", "Some polarisation reaches 1 per μm at 3.88 eV, and at 3.97 eV all of them do, a spread of 0.09 eV. The first polarisation lies at 30° from b and the last nearly perpendicular to the ab plane, 90° apart.", "Up to 11 eV, the mean ε₂, smoothed by 0.1 eV, has peaks of 3.4 at 4.1 eV, 2.7 at 5.9 eV, 2.9 at 7.1 eV and 1.2 at 9.3 eV.", "Without the coupling, by the same functional and shift, absorption would reach 1 per μm at 4.78 eV, which is 0.16 eV above its band gap of 4.62 eV; the spread between polarisations would be 0.23 eV; the index at 589 nm would be 1.78; the Abbe number would be 22.2; a film's efficiency would be 0.0%."]}, "run_times": {"this_property": ["r²SCAN single point (9 atoms, 75 k-points): 15 s on 4 vCPUs (Intel Xeon).", "r²SCAN single point (9 atoms, 252 k-points): 4 s on 16 vCPUs (AMD EPYC).", "HSE06 single point with band energies (9 atoms, 40 k-points, bands at 11 k-points): 8 s on 16 vCPUs (AMD EPYC).", "r²SCAN+SOC single point with band energies (9 atoms, 75 k-points, with a search for the band edges over many further k-points): 18 s on 16 vCPUs (Intel Xeon).", "r²SCAN+SOC single point with independent-particle optics (9 atoms, 75 k-points, 2,025-point k-mesh for the optics, 132 bands): 16 min on 16 vCPUs (Intel Xeon).", "r²SCAN single point with independent-particle optics (9 atoms, 75 k-points, 2,025-point k-mesh for the optics, 66 bands): 35 s on 16 vCPUs (AMD EPYC).", "r²SCAN single point with independent-particle optics (9 atoms, 120 k-points, 66 bands, k·p interpolation between the k-points): 1.7 min on 4 vCPUs (Intel Xeon).", "Together these used 4.6 vCPU-hours."]}}